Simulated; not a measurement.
{"formula": "SrSc2Ni3", "space_group": "P4/mmm", "property": "electric field gradients and quadrupole couplings", "method": {"name": "r²SCAN", "program": "our DFT code", "known_error": "In our tests on 74 crystals, 83 quadrupole couplings of various elements lay typically 10% from the measured ones, and within 25% four times in five, though small ones can be far off."}, "notes": ["The gradients are for atoms at rest. Vzz is the tensor's principal value of largest size. A coupling is the size of eQVzz/h, for the isotope's tabulated quadrupole moment Q (Stone, IAEA, INDC(NDS)-0833, 2021). A site's number counts its element's sites in the structure's order."], "caution": "Some of these results are doubtful; see the notes after them.", "values": {"sites": {"Sr": {"Vzz_1e21_V_per_m2": -10.1, "asymmetry": 0.0, "isotope": "87Sr", "quadrupole_coupling_size_MHz": 74.2, "highest_NQR_line_MHz": 12.4}, "Sc": {"Vzz_1e21_V_per_m2": 2.11, "asymmetry": 0.0, "Vzz_axis": "along c", "isotope": "45Sc", "quadrupole_coupling_size_MHz": 11.2, "highest_NQR_line_MHz": 2.41}, "Ni1": {"Vzz_1e21_V_per_m2": -1.35, "asymmetry": 0.0, "isotope": "61Ni", "quadrupole_coupling_size_MHz": 5.3, "highest_NQR_line_MHz": 2.65}, "Ni2": {"Vzz_1e21_V_per_m2": -3.15, "asymmetry": 0.0, "isotope": "61Ni", "quadrupole_coupling_size_MHz": 12.3, "highest_NQR_line_MHz": 6.17}}}, "structure": {"cell": {"a": 3.262, "c": 10.086}, "sites": [["Sr", "1a", 0, 0, 0], ["Sc", "2g", 0, 0, 0.3467], ["Ni", "1d", 0.5, 0.5, 0.5], ["Ni", "2h", 0.5, 0.5, 0.2222]], "relaxed_in": "r²SCAN", "starting_structure": "a guess, made by putting other elements into a known structure and scaling its cell"}, "ground_state": {"method": "r²SCAN", "program": "our DFT code", "energy_above_hull_meV_per_atom": 179, "magnetic_order": "none"}, "notes_on_the_results": {"notes": ["The gradient at Ni1 and Ni2 is less sure than the known error says. In our repeats of gradients over 0.3 × 10²¹ V/m² that passed our other checks, our DFT code's and VASP's sizes differed by over a quarter at 17 of 48 sites of Ni and 12 of 44 of Ir, against 4% of all others.", "At Sr, Ni1 and Ni2, a coarser mesh of k-points may change the gradient by up to a quarter, or by 0.04 × 10²¹ V/m² where it is small."]}, "run_times": {"this_property": ["Our DFT code, r²SCAN single point with electric field gradients (6 atoms, 3,600 k-points): 13 s on 16 vCPUs (AMD EPYC).", "Our DFT code, r²SCAN single point with electric field gradients (6 atoms, 1,800 k-points): 25 s on 4 vCPUs (AMD EPYC).", "Together these used 5.1 vCPU-minutes."]}}